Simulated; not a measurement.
{"title": "Selective deposition: the packing of a layer of pyridine on bare W(110)", "series": [{"series": "Selective deposition: a layer of pyridine on each surface", "what_changes": "the surface"}, {"series": "Selective deposition: a layer of each inhibitor on bare W(110)", "what_changes": "the inhibitor"}], "layer": "a layer of C₅H₄N from pyridine, held by N–W and C–W bonds", "equation": "pyridine → C₅H₄N* + ½ H₂", "notation": "A star marks what is bound to the surface.", "method": {"slab": "The slab was cut from the bulk crystal, with 4 atomic layers. The lowest 2 are held at the bulk's places. Its pattern was then repeated in a wider cell. For this record DFT relaxed all but the 42 held atoms of the slab's 84 (W₈₄), in a periodic cell of 12.94 by 12.94 Å at 118° (1.48 nm²) that is 25 Å high.", "dft": "Plane-wave PAW DFT, with a cutoff of 510 eV (around which the plane waves fade out), a 2×2 mesh of k-points shifted from Γ by 0.5 and 0.5 of a step, Gaussian smearing of 0.2 eV and a dipole correction. Each gas is one molecule in a box, at the same cutoff. Structures were converged on r²SCAN+rVV10's own forces, nearly always to 0.04 eV/Å, and to 0.1 unless a doubt says otherwise, by our optimiser, in which a learned potential only chooses the next point. Each energy is then a single point with a search for lower electronic states, magnetic ones included. The values in optB88-vdW, rev-vdW-DF2 and RPBE are such single points on r²SCAN+rVV10's structures, and not those methods' own minima or saddles. RPBE has no dispersion term, so can put a state that dispersion binds, as it does a large adsorbed molecule, far too high.", "form": "Its form is the product of a first reaction on the clean face: scission of one of its C–H bonds. Our rule on r²SCAN+rVV10's rates picked it as the likeliest to last, of the forms that were calculated. The hydrogen that it leaves on the face is taken to go as H₂, with no barrier calculated. The fragment may well go on to lose more, which this layer leaves out.", "search": "Molecules were added one at a time, from 789 starts in all, which the potential PET-MAD (PET-MAD-S 1.6, learned from r²SCAN without spin), with D3(BJ) added, relaxed and ranked. The molecules could change their sites, and evenly spaced starts were tried too. The best were also annealed from 450 K with a second learned potential. At each listed coverage DFT took a few steps from the best few of each search, and relaxed the lowest. A lower packing may exist.", "lower_forms": "In r²SCAN+rVV10, the search for a precursor's reactions on this layer found the cell with 7 molecules 0.21 eV lower and the layer with a hole 0.77 eV lower. DFT relaxed each such form, in which molecules or protons have moved. The energies below are the lowest forms', but the structures, their other properties and the run times are the first search's. RPBE wasn't run on all those forms, so some energies lack it."}, "known_errors": ["This method's transition states missed our check against measurements: r²SCAN+rVV10 put 18 of 19, mostly of small molecules on silicon and metals, lower against the gas than experiments do, and was off by 0.38 eV on average (76% of their mean size, or 3.7 decades in a rate at 250 °C), and rev-vdW-DF2 by 0.30 eV (59%). A second check judged r²SCAN+rVV10's mean errors by pass marks that we fixed beforehand. Its measurements are mostly of small molecules, and its desorptions mostly of weakly bound ones, near 200 K. The 55 free-energy barriers to desorption from metals were 22% off, mostly too high, which passes, but is no better than guessing one value for all (rev-vdW-DF2 was 30% off, mostly too low, and misses). Without Au and Ag r²SCAN+rVV10's error is 32%, which would miss. The 31 on bare oxides and graphite were 18% off, which passes (rev-vdW-DF2 was 29% off, and misses). The 20 prefactors of desorption were 1.5 decades off, mostly too high, which only just passes, but is no better than guessing one value for all. The 16 free-energy barriers to a first reaction on metals were 26% off, mostly too low, which misses (rev-vdW-DF2 was 26% off, mostly too low, and misses). The 14 free-energy barriers to a layer's decomposition on metals were 51% off, mostly too high, which misses, and is no better than guessing one value for all (rev-vdW-DF2 was 50% off, and misses). The worst was four times too high, in a perfect layer that left its fragments no free site, and 3 more layers gave no value. The 10 chances that a precursor reacts at a collision were 4.2 decades off, too high in 8, which misses, and is no better than guessing one value for all (rev-vdW-DF2 was 4.0 decades off, too high in 8, and misses). About half of those references are our estimates from the dose that saturates a face, whereas the calculation is for its best site. The 12 chances that H₂ or CH₄ reacts at a collision with a metal were 1.6 decades off, too high in 12, which passes (rev-vdW-DF2 was 1.0 decades off, too high in 10, and passes). The 43 full layers' densities were 27% off, which misses. On metals the outcome was right for 42 of 43 molecules that react on heating, and 18 of 27 that leave whole, which misses. Another 5 of its slowest cases hadn't ended. No rate was checked for a precursor of Mo, Ru or Hf, on a native oxide, or for any precursor on a layer.", "Of 30 random early layers that were searched again, twice as hard and from another seed, 28 (nine on conductors) were compared in r²SCAN+rVV10, as the other two had since been given another form. The full layer's count changed in 10 (36%), by one molecule in seven and by two in three, so its density is rough. At the same coverage the mean energy of adding moved by 0.05 eV on average (4% of its mean size), either way. The first molecule's moved by over 0.1 eV in five, and by 0.69 eV (32%) at most.", "Every molecule takes one form, that of the first on the clean face, and counts only if it lies about as close to the face as that. Later reactions, such as further bonds to the face or cross-links, are left out, as are the barriers to adding each molecule. The cell holds a whole number of molecules, so the density comes in steps of 0.67 per nm². A real layer has disorder and gaps that so small a cell can't show.", "Energies are electronic ones, extrapolated to no smearing, with no zero-point, thermal or entropy terms and no spin–orbit coupling. They hold for this slab and coverage, and the slab's size wasn't varied for this case.", "These are calculated steps on ideal slabs, and no forecast of whether or where a film grows, even where the methods agree. A rule that we built on such steps called 22 of 50 published cases of selective deposition rightly (44%), where always saying “no selectivity” gets 25."], "coverages": {"about": "An energy of adding is the equation's, for each molecule that was added since the row before, and is negative where that is favourable. Heights are those of each molecule's top atom above the clean face's four highest heavy atoms. The hidden share and the widest opening (a circle's diameter) are of the molecules' van der Waals spheres, seen from straight above. The spacing is the mean distance to the nearest molecule's foot. Charges are Bader's, for each molecule's largest fragment. All but the energies are r²SCAN+rVV10's.", "in_order": [{"molecules": 0, "per_nm2": 0.0, "dipole_e_Å": 0.07, "work_function_eV": 4.96}, {"molecules": 1, "per_nm2": 0.7, "energy_of_adding_eV": {"r²SCAN+rVV10": -2.52, "rev-vdW-DF2": -2.24, "optB88-vdW": -2.05, "RPBE": -0.77}, "bonds_to_the_face": {"C–W": {"for_each_molecule": 8.0, "mean_Å": 2.4}, "N–W": {"for_each_molecule": 1.0, "mean_Å": 2.05}}, "heights_Å": [2.9], "spacing_Å": 12.9, "hidden_share": 0.22, "widest_opening_Å": 8.7, "charge_e": -1.41, "dipole_e_Å": 0.41, "work_function_eV": 4.54}, {"molecules": 2, "per_nm2": 1.3, "bonds_to_the_face": {"C–W": {"for_each_molecule": 8.0, "mean_Å": 2.4}, "N–W": {"for_each_molecule": 1.0, "mean_Å": 2.04}}, "heights_Å": [2.9, 2.9], "spacing_Å": 5.8, "hidden_share": 0.43, "widest_opening_Å": 5.8, "charge_e": -1.44, "dipole_e_Å": 0.69, "work_function_eV": 4.2}, {"molecules": 3, "per_nm2": 2.0, "bonds_to_the_face": {"C–W": {"for_each_molecule": 8.0, "mean_Å": 2.4}, "N–W": {"for_each_molecule": 1.3, "mean_Å": 2.14}}, "heights_Å": [2.9, 2.9, 2.9], "spacing_Å": 6.0, "hidden_share": 0.64, "widest_opening_Å": 4.8, "charge_e": -1.54, "dipole_e_Å": 0.94, "work_function_eV": 3.9}, {"molecules": 4, "per_nm2": 2.7, "bonds_to_the_face": {"C–W": {"for_each_molecule": 6.8, "mean_Å": 2.39}, "N–W": {"for_each_molecule": 1.2, "mean_Å": 2.13}}, "heights_Å": [2.9, 2.9, 2.9, 5.1], "spacing_Å": 5.0, "hidden_share": 0.78, "widest_opening_Å": 2.2, "charge_e": -1.39, "dipole_e_Å": 1.15, "work_function_eV": 3.64}, {"molecules": 5, "per_nm2": 3.4, "bonds_to_the_face": {"C–W": {"for_each_molecule": 5.8, "mean_Å": 2.39}, "N–W": {"for_each_molecule": 1.4, "mean_Å": 2.16}}, "heights_Å": [2.9, 2.9, 2.9, 5.0, 5.3], "spacing_Å": 4.3, "hidden_share": 0.89, "widest_opening_Å": 1.5, "charge_e": -1.28, "dipole_e_Å": 1.44, "work_function_eV": 3.29}, {"molecules": 6, "per_nm2": 4.0, "bonds_to_the_face": {"C–W": {"for_each_molecule": 4.5, "mean_Å": 2.37}, "N–W": {"for_each_molecule": 1.7, "mean_Å": 2.24}}, "heights_Å": [2.9, 2.9, 5.0, 5.0, 5.1, 5.4], "spacing_Å": 3.8, "hidden_share": 0.92, "widest_opening_Å": 1.2, "charge_e": -1.16, "dipole_e_Å": 1.69, "work_function_eV": 2.99}, {"molecules": 7, "per_nm2": 4.7, "is": "the full layer", "bonds_to_the_face": {"N–W": {"for_each_molecule": 1.6, "mean_Å": 2.21}, "C–W": {"for_each_molecule": 2.1, "mean_Å": 2.31}}, "heights_Å": [4.9, 5.0, 5.0, 5.1, 5.3, 5.3, 5.4], "spacing_Å": 3.6, "hidden_share": 0.95, "widest_opening_Å": 1.1, "charge_e": -0.88, "dipole_e_Å": 1.88, "work_function_eV": 2.75}, {"molecules": 8, "per_nm2": 5.4, "is": "one more than the full layer", "bonds_to_the_face": {"N–W": {"for_each_molecule": 1.6, "mean_Å": 2.27}, "C–W": {"for_each_molecule": 1.8, "mean_Å": 2.28}}, "heights_Å": [5.2, 5.2, 5.2, 5.2, 5.3, 5.3, 5.5, 5.5], "spacing_Å": 3.5, "hidden_share": 0.97, "widest_opening_Å": 0.9, "charge_e": -0.79, "dipole_e_Å": 2.1, "work_function_eV": 2.49}]}, "full_layer": {"criterion": "By our own criterion the layer is full once further molecules would each gain over 2.0 eV less than the first, on average. That is, roughly and within bounds of our own, how much more weakly a molecule could bind and still be taken up and stay at 200 °C.", "molecules": 7, "per_nm2": 4.7, "count_by_each_method_among_the_listed_coverages": {"r²SCAN+rVV10": 7, "rev-vdW-DF2": 7, "optB88-vdW": 7}}, "values": [{"quantity": "the energy of adding the first molecule", "eV": {"r²SCAN+rVV10": -2.52, "rev-vdW-DF2": -2.24, "optB88-vdW": -2.05, "RPBE": -0.77}, "agreement": "The slab's 3 methods with dispersion agree on the sign, and span 0.47 eV, or 19% of r²SCAN+rVV10's value. RPBE, without dispersion, has the same sign as r²SCAN+rVV10."}, {"quantity": "the mean energy of adding a molecule, up to the full layer", "eV": {"r²SCAN+rVV10": -1.84, "rev-vdW-DF2": -1.67, "optB88-vdW": -1.67}, "agreement": "The slab's 3 methods with dispersion agree on the sign, and span 0.17 eV, or 9% of r²SCAN+rVV10's value."}], "notes": ["On a 3×3 mesh of k-points, r²SCAN+rVV10 moves the first molecule's energy by -0.05 eV (2%).", "On a 3×3 mesh of k-points, r²SCAN+rVV10 moves the full layer's mean energy by +0.00 eV (0%)."], "structure": {"about": "The full layer as r²SCAN+rVV10 relaxed it, in Å, without the hydrogens on carbon. The vacuum lies along +z.", "cell_in_the_plane": [[12.94, 0.0], [-5.99, 11.47]], "molecules": ["C 13.07 1.68 16.78; C 11.91 2.49 16.76; C 11.22 2.64 15.60; N 11.53 1.93 14.46; C 12.70 1.14 14.42; C 13.48 1.08 15.61", "C 11.39 7.18 16.57; C 10.25 6.33 16.68; C 9.77 5.71 15.57; N 10.36 5.80 14.33; C 11.59 6.57 14.20; C 12.01 7.31 15.36", "C 9.00 9.46 17.14; C 7.63 9.22 17.14; C 7.01 9.04 15.92; N 7.67 9.11 14.76; C 9.01 9.40 14.71; C 9.68 9.54 15.93", "C 6.63 1.87 16.72; C 5.40 1.15 16.72; C 4.88 0.70 15.55; N 5.53 0.84 14.34; C 6.79 1.57 14.28; C 7.27 2.09 15.53", "C 2.19 10.47 16.97; C 3.55 10.78 17.04; C 4.29 10.82 15.88; N 3.75 10.53 14.68; C 2.40 10.23 14.56; C 1.62 10.23 15.73", "C 5.76 5.79 16.97; C 4.69 6.70 16.94; C 4.31 7.23 15.74; N 4.98 6.98 14.59; C 6.03 6.05 14.55; C 6.36 5.44 15.78", "C 2.96 3.73 16.68; C 1.81 4.54 16.66; C 1.53 5.28 15.55; N 2.36 5.33 14.46; C 3.50 4.52 14.43; C 3.75 3.71 15.56"], "atoms_of_the_face_that_they_are_bonded_to": "W 2.29 3.78 12.64; W 2.14 6.57 12.67; W -0.59 8.21 12.65; W -0.83 10.90 12.68; W 5.05 2.18 12.66; W 4.84 4.89 12.75; W 4.65 7.70 12.65; W 1.88 9.26 12.68; W 7.82 0.53 12.69; W 7.54 3.27 12.66; W 7.27 6.01 12.71; W 4.46 10.38 12.67; W 10.26 1.67 12.69; W 9.98 4.39 12.67; W -3.13 7.12 12.66; W 7.13 8.75 12.70; W -0.03 -0.01 12.63; W -0.19 2.79 12.68; W -0.37 5.45 12.61; W -3.26 9.86 12.72"}, "run_times": ["search for a layer's packing with the learned potential PET-MAD and D3(BJ), 10 runs (94 to 184 atoms): 213 to 889 s each on 32 vCPUs (AMD EPYC, Intel Xeon).", "r²SCAN+rVV10 relaxation, with the learned potential PET-MAD choosing the steps, 3 runs (84 to 144 atoms): 91 to 361 s each on 16 vCPUs (AMD EPYC).", "r²SCAN+rVV10 single point, with a search for lower electronic states, 14 runs (84 to 174 atoms): 772 to 1,325 s each on 16 vCPUs (AMD EPYC, Intel Xeon).", "anneals by molecular dynamics, and relaxations with a learned potential, and not DFT, 9 runs (94 to 174 atoms): 44 to 139 s each on one shared H100.", "r²SCAN+rVV10 start of a relaxation, with the learned potential PET-MAD choosing the steps, 45 runs (94 to 174 atoms): 123 to 666 s each on 16 vCPUs (AMD EPYC, Intel Xeon).", "r²SCAN+rVV10 relaxation of a molecule in the DFT code, with the learned potential PET-MAD choosing the steps, 2 runs (2 to 11 atoms): 13 to 25 s each on 8 vCPUs (AMD EPYC).", "r²SCAN+rVV10 single point of a molecule in the DFT code, with a search for lower electronic states, 2 runs (2 to 11 atoms): 14 to 45 s each on 8 vCPUs (AMD EPYC).", "search for a layer's weakest molecule with the learned potential PET-MAD and D3(BJ) (154 atoms): 109 s on 16 vCPUs (Intel Xeon).", "rev-vdW-DF2 single point, with a search for lower electronic states, 10 runs (84 to 164 atoms): 450 to 873 s each on 16 vCPUs (AMD EPYC, Intel Xeon).", "optB88-vdW single point, with a search for lower electronic states, 10 runs (84 to 164 atoms): 441 to 806 s each on 16 vCPUs (AMD EPYC, Intel Xeon).", "RPBE single point, with a search for lower electronic states, 10 runs (84 to 164 atoms): 415 to 585 s each on 16 vCPUs (AMD EPYC, Intel Xeon).", "rev-vdW-DF2 single point of a molecule in the DFT code, with a search for lower electronic states, 2 runs (2 to 11 atoms): 14 to 37 s each on 8 vCPUs (AMD EPYC).", "optB88-vdW single point of a molecule in the DFT code, with a search for lower electronic states, 2 runs (2 to 11 atoms): 14 to 38 s each on 8 vCPUs (AMD EPYC).", "RPBE single point of a molecule in the DFT code, with a search for lower electronic states, 2 runs (2 to 11 atoms): 7 to 21 s each on 8 vCPUs (AMD EPYC).", "r²SCAN+rVV10 single point, with a search for lower electronic states (154 atoms): 785 s on 32 vCPUs (AMD EPYC)."]}